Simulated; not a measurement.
{"step": "Ir(MeCp)(cod)* + O* → Ir(MeCp)* + cyclo[CH(O)CH2CH2CHCHCH2CH2CH]*", "abbreviations": {"MeCp": "methylcyclopentadienyl, C6H7", "cod": "1,5-cyclooctadiene, C8H12"}, "face": "Ir(111)", "about": "Part of a network of reactions for the thermal atomic layer deposition of Ir on itself. The slab was cut from the crystal at rev-vdW-DF2's lattice (a = 3.859 Å), and is 11.1 Å thick, with its lowest 67% of atoms held. In rev-vdW-DF2's tests of this slab with Cl, CO and an adatom, a finer k-mesh than the energies' moved an energy of adsorption by up to 0.02 eV (1.0%), a wider cell (where the site was the same) by 0.05 eV (2.3%), and more held layers by 0.06 eV (2.9%), where the percentages are of those energies' mean size.", "method": "Plane-wave PAW DFT in our DFT code. rev-vdW-DF2 made the structures and vibrations, from starts that learned potentials proposed, and r²SCAN+rVV10, optB88-vdW and RPBE are single points on those structures. optB88-vdW is close kin to rev-vdW-DF2, so their agreement shows little, and RPBE has no dispersion, so it binds large fragments too weakly. A star marks what is adsorbed. Each fragment is alone in its cell on a clean face, where a film that grows is crowded and rough. Energies are electronic, with no zero-point energy unless they say so. The slab is Ir150, with its lowest 100 atoms held, in a cell of 1.61 nm² by 32.5 Å, with a dipole correction. Its k-mesh is 2×2 shifted for structures and 3×3 shifted for energies, which are extrapolated from a Gaussian smearing of 0.2 eV. Each energy had a search for lower electronic states. rev-vdW-DF2's also tested for a magnet, and the other methods have spin only where it found one. Wavenumbers are with the slab held still, so by the reduced mass the stretch of a bond to one of its atoms is too low, by up to about half where that atom is much the lighter. Reactants and products are each at their lowest found, and apart, from runs that aren't among those timed here. For a metal complex that any cycle doses, a whole silane, H2, O2, O3 and N2O, that is only among the forms in which it lands from the gas. Atoms count as bonded within 1.22 times the sum of their covalent radii plus 0.1 Å, and hollows of different stacking aren't told apart.", "search": "The learned potential PET-MAD began 64 scans, and refined the lowest. Another learned potential climbed from 32 copies of the lowest tops. DFT tried 2 of the lowest paths, and a lower one may exist. Moves between sites and conformers are taken to be faster than the step. One calculator jumped between all these structures, which is the likely cause of any warning on its trajectory's energy.", "known_errors": ["Against 15 barriers of small molecules on Ru, Rh, Ir and NiAl, derived from measurements (three are those of functionals that match molecular beams, one of them RPBE), the mean absolute error was 0.41 eV (46% of the mean size) in rev-vdW-DF2, 0.50 (55%) in r²SCAN+rVV10, 0.35 (39%) in optB88-vdW and 0.16 (18%) in RPBE. On average rev-vdW-DF2 put the 7 from the gas 0.56 eV (77%) too low, the 5 splittings on the surface 0.29 eV (31%) too low and the 3 recombinations 0.28 eV (22%) too high. In rev-vdW-DF2, 29 differences between them of over 0.2 eV (0.87 on average) were 58% off, and 86% had the right sign. So rev-vdW-DF2 missed our pass mark (0.2 eV and 25%, with differences under 50% off and 85% right in sign). RPBE met it. Trends between faces are barely tested. No measured case had a halogen, a precursor or a large ligand, or was on Mo or a silicide.", "In all 26 whole reactions that were checked against tabulated enthalpies (of metal halides, carbonyls and RuO₄), all four methods put the way from the gaseous precursor to the film too far uphill, by a mean 1.6 to 1.9 eV a molecule (47% to 57% of the mean size). Their spread doesn't show this error, and how it's shared among the steps is unknown.", "A random 162 steps were searched again on PET-MAD alone, about three times as hard and from another seed. In rev-vdW-DF2 its top was over 0.1 eV lower (about 14% of a typical barrier) in 24, and that much higher in 11. Only 10 of the lower ones were converged saddles that lead to the products, and those were at most 0.5 eV lower.", "As a test of the program alone, VASP made r²SCAN+rVV10 single points on the same structures for 1099 steps of smaller fragments without spin. Its barriers differed from our DFT code's by a mean 0.004 eV (0.6% of their mean size), and by at most 0.03."], "outcome": "On the lowest proposed path DFT couldn't converge this step's saddle, so the barrier is only an estimate, which may be too high or too low. The top is no stationary point: DFT relaxed it with its reacting coordinates held where PET-MAD's path was highest, and with springs on any other bond within the adsorbate that was about to part. Its distances from the slab were held too, as a first relaxation slid away from that point or was otherwise unsound. ", "reaction_energy_eV": {"rev-vdW-DF2": -1.91, "r²SCAN+rVV10": -2.24, "optB88-vdW": -1.79, "RPBE": -0.93, "range": "1.31 eV, 76% of their mean size (0.45 eV without RPBE)", "signs": "agree"}, "in_rev-vdW-DF2": {"apart": {"Ir(MeCp)(cod)*": "C to 1 Ir", "O*": "O to 3 Ir", "Ir(MeCp)*": "Ir to 3 Ir", "cyclo[CH(O)CH2CH2CHCHCH2CH2CH]*": "O to 1 Ir; C to 1 Ir (×3)"}, "at_the_top": {"bonds_to_the_slab_Å": {"C15–Ir(s)": [2.14], "O35–Ir(s)": [2.0, 2.03, 2.09]}, "own_bonds_Å": {"Ir1–C6": 2.16, "C2–C6": 1.49, "Ir1–C7": 2.13, "C6–C7": 1.45, "Ir1–C9": 2.29, "C7–C9": 1.44, "Ir1–C11": 2.27, "C9–C11": 1.42, "Ir1–C13": 2.18, "C6–C13": 1.44, "C11–C13": 1.46, "Ir1–C15": 2.34, "Ir1–H16": 1.83, "C15–H16": 1.25, "Ir1–C17": 2.0, "C15–C17": 1.49, "C17–C19": 1.52, "C19–C22": 1.56, "C22–C25": 1.49, "C25–C27": 1.34, "C27–C29": 1.5, "C15–C32": 1.52, "C29–C32": 1.54}, "bader_charge_e": -0.38, "bader_charges_e": {"Ir1": 0.5, "C2": 0.05, "C6": -0.06, "C7": -0.1, "C9": -0.08, "C11": -0.07, "C13": -0.08, "C15": -0.16, "C17": -0.16, "C19": 0.05, "C22": 0.05, "C25": -0.03, "C27": -0.04, "C29": 0.04, "C32": 0.04, "O35": -0.8}, "work_function_eV": {"clean": 5.75, "with_it": 4.26}, "d_band_centre_of_the_bonded_atoms_when_clean_eV": -2.13, "largest_move_of_a_slab_atom_Å": 0.21, "wavenumbers_cm-1": "45i 15i 27 40 42 65 71 100 109 126 145 178 183 195 211 272 276 304 306 321 337 363 368 397 406 466 478 504 544 562 581 600 608 666 701 721 774 788 790 805 829 836 846 866 873 893 901 912 956 958 962 976 996 1000 1016 1025 1051 1056 1079 1142 1155 1174 1189 1198 1203 1211 1238 1256 1286 1293 1307 1322 1339 1346 1348 1357 1373 1388 1392 1411 1413 1432 1440 1451 1457 1654 1761 2562 2769 2906 2913 2930 2939 2944 2956 2983 2996 3002 3017 3023 3039 3075 3116 3140 3152"}}, "notes": ["Ir(MeCp)(cod)* is taken as it lands from the gas, with no full bond from its Ir to the slab. A form with one may be much lower, and may be the one in which it lands on another face.", "Whatever has over nine atoms other than H is in a wider cell than the rest. Each energy is taken against its own cell's clean slab."], "run_times": ["a search for a fragment's poses with the learned potential PET-MAD (184 atoms): 1,918 s on 16 vCPUs (AMD EPYC).", "a search for a step's saddles with the learned potential PET-MAD (185 atoms): 10,890 s on 16 vCPUs (AMD EPYC).", "rev-vdW-DF2 search for a saddle and its ends in our DFT code, with the learned potential PET-MAD choosing the steps (185 atoms): 13,582 s on 16 vCPUs (AMD EPYC).", "rev-vdW-DF2 relaxation of a slab in our DFT code (150 atoms): 177 s on 16 vCPUs (AMD EPYC).", "a run of our DFT code that needed more memory, 2 runs (150 to 185 atoms): 257 to 281 s each on 16 vCPUs (AMD EPYC).", "rev-vdW-DF2 single point on a slab in our DFT code, with a search for lower electronic states, 2 runs (150 to 185 atoms): 979 to 3,821 s each on 32 vCPUs (AMD EPYC, Intel Xeon).", "r²SCAN+rVV10 single point on a slab in our DFT code, with a search for lower electronic states, 2 runs (150 to 185 atoms): 796 to 1,521 s each on 16 vCPUs (AMD EPYC, Intel Xeon).", "optB88-vdW single point on a slab in our DFT code, with a search for lower electronic states, 2 runs (150 to 185 atoms): 234 to 670 s each on 16 vCPUs (AMD EPYC, Intel Xeon).", "RPBE single point on a slab in our DFT code, with a search for lower electronic states, 2 runs (150 to 185 atoms): 158 to 273 s each on 16 vCPUs (AMD EPYC, Intel Xeon).", "rev-vdW-DF2 single point on a slab in our DFT code, with a search for lower electronic states (150 atoms): 92 s on 16 vCPUs (AMD EPYC).", "searches for saddles and their ends with a learned potential, and not DFT (185 atoms): 42 s on one shared H100.", "rev-vdW-DF2 relaxation of a held top in our DFT code, with the learned potential PET-MAD choosing the steps (185 atoms): 355 s on 16 vCPUs (AMD EPYC).", "rev-vdW-DF2 force constants of an adsorbate by finite differences in our DFT code, 6 runs (185 atoms): 1,833 to 6,826 s each on 16 vCPUs (AMD EPYC, Intel Xeon)."]}